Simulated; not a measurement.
{"formula": "SrBiO3", "space_group": "P2_1/c", "property": "point defect", "of": {"defect": "Bi vacancy", "site": ["Bi", "2d", 0.5, 0, 0.5]}, "method": {"name": "HSE06 supercell at one k-point, with the atoms held where r²SCAN left them after a search in PBEsol, and corrected for its size", "program": "VASP 6.6.1, with our DFT code for the band gap and the permittivities, and pydefect 0.10.1 for the correction", "known_error": "This sort of defect wasn't checked systematically, but donors' levels deeper than 0.1 eV were 0.3 eV from measured ones on average, and anion vacancies' 0.5 eV."}, "notes": ["The remaining notes are on the crystal's structure and ground state.", "With spin–orbit coupling a gap in r²SCAN is usually too narrow, so it needn't be nearer the real one than the gap without."], "caution": "Some of these results are doubtful; see the notes after them.", "values": {"host_band_gap_eV": 1.19, "stable_charges": null, "transition_levels": [{"charges": "+3/+1", "above_valence_band_eV": null, "below_conduction_band_eV": null}, {"charges": "+1/-3", "above_valence_band_eV": null, "below_conduction_band_eV": null}]}, "structure": {"cell": {"a": 5.947, "b": 6.128, "c": 10.363, "beta": 124.94}, "sites": [["Sr", "4e", 0.2366, 0.0502, 0.7507], ["Bi", "2a", 0, 0, 0], ["Bi", "2d", 0.5, 0, 0.5], ["O", "4e", 0.1298, 0.2154, 0.4413], ["O", "4e", 0.2345, 0.6932, 0.4476], ["O", "4e", 0.3419, 0.0417, 0.2376]], "relaxed_in": "r²SCAN", "starting_structure": "a measured one from the Crystallography Open Database"}, "ground_state": {"method": "r²SCAN", "program": "our DFT code", "energy_above_hull_meV_per_atom": 0, "magnetic_order": "none"}, "notes_on_the_results": {"notes": ["Charges from +3 to −3 were calculated, in a supercell of 80 atoms whose images lie 11.9 Å apart. There, at one mean-value k-point, away from Γ, VASP relaxed 19 defect structures with PBEsol, and then, with r²SCAN, the best at each charge that the defect held. A relaxation stops, often at its first step in the second functional, once it is predicted to gain under 4 meV more in the first or 8 meV in the second, and that gain is counted. One that runs out of steps may have up to 50 meV left. The size correction (after Kumagai and Oba) uses a static permittivity of 26 to 37 by axis. Of two sites it is on the one that is lowest at a charge of +1, by 0.03 eV in PBEsol. Its other charges were started only there, and on another site its levels may differ.", "VASP then ran HSE06 on four of the defect's structures and on the perfect cell, with the atoms held. Those are the states that were stable in r²SCAN or might become so, and the hybrid hasn't tested any other charge. The valence-band top is the perfect cell's highest level, moved by r²SCAN's step from its k-point to the true top, and the gap of 1.2 eV is HSE06's by our DFT code. These values leave out spin–orbit coupling, which narrows the ground state's gap by 0.10 eV.", "As the Fermi level rises through the gap, the defect's charge seems to go from +3 to +1, then −3. (+3/+1) isn't settled: at a charge of +2, not every starting structure settled in the search for a distortion that traps its electron. Whatever that state's energy, the charges +3 and +1 cross 0.41 eV above the valence-band top and 0.78 eV below the conduction-band bottom. The charge of +1 may not be stable at all, since the state at a charge of +2 may lie lower. (+1/−3) isn't settled: at a charge of 0, its hole might trap itself in so polar a crystal, and no distortion that would trap it was calculated. The charge of +1 may not be stable at all, since the state at a charge of −2 may lie lower.", "Counting from the valence-band top, the study from r²SCAN's energies, in the same gap, has (+3/+1) unsettled at 0.52 eV; (+1/−3) unsettled at 0.63 eV.", "At a charge of +1, its 6 nearest O (at first 2.32 Å away) move about 0.05 Å outwards. At a charge of +3, its 6 nearest O (at first 2.32 Å away) move about 0.05 Å outwards. At a charge of −3, its 6 nearest O (at first 2.32 Å away) move about 0.1 Å outwards.", "Not every starting structure settled in the search for a distortion that traps an electron at a charge of +3, so a lower state at a charge of +2 may have been missed.", "These further numbers aren't settled. By HSE06's own states, at +3, +1, −1 and −3, (+1/−3) lies 0.50 eV above the valence-band top.", "The study in r²SCAN has these doubts, which the hybrid hasn't tested. Two or more of the vacancy's holes can bond the anions around it in many ways, and the search began from few of those. In our tests on cations' vacancies a wider one lowered some states by over 1 eV, and changed the stable charges of 25 of 38, mostly by adding a positive one low in the gap. So at the charges that hold that many holes the energy may be too high, and a stable charge or a level may be missing or wrong.", "The remaining notes are on the crystal's structure and ground state.", "Learned potentials relaxed some other structures of this formula and put them higher, and DFT didn't calculate them, so one may still be lower.", "At its size, the gap in r²SCAN is typically 20 to 40% too narrow, by our tests, and can be under half the real one."]}, "run_times": {"this_property": ["Our DFT code, r²SCAN single point (20 atoms, 126 k-points): 7 s on 16 vCPUs (AMD EPYC).", "Our DFT code, HSE06 single point with band energies (20 atoms, 60 k-points, bands at 6 k-points): 3.0 min on 16 vCPUs (AMD EPYC).", "Our DFT code, r²SCAN single point with band energies (20 atoms, 75 k-points, bands at 4 k-points): 14 s on 4 vCPUs (AMD EPYC).", "Our DFT code, r²SCAN DFPT Γ-point phonons, permittivity and Born charges with their ground state (20 atoms, 72 k-points, further k-points of its own for the field's response): 92 s on 16 vCPUs (AMD EPYC).", "pydefect, finite-size charge corrections, 25 runs: 2 to 3 s each on 4 vCPUs, summing to 56 s.", "Its runs, timed or not, include those on the perfect crystal, and the semilocal search for the defect's structures."]}}